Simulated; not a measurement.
{"formula": "C15H15Cl2N3O4", "space_group": "P-1", "property": "Bader charges", "method": {"name": "r²SCAN+rVV10, with Bader's analysis of the density", "program": "our DFT code", "known_error": "In our tests on over 100 crystals, our DFT code's and VASP's mean charges of an element differed by 0.01 e in the median, and by about 0.3 e at most, in perchlorates, where our DFT code's match a calculation with all the electrons."}, "notes": ["Sites are numbered by element in the order of the structure's list, and are given only where an element's atoms differ by 0.05 e or more.", "A Bader charge is not an oxidation state: in a salt it's usually smaller, and in an alloy it also counts how the atoms share the space.", "Our own script averages the atoms' charges, and gives any maximum of the density on a bond between two like atoms of a non-metal or metalloid to those atoms.", "The remaining notes are on the crystal's structure and ground state.", "In a crystal of molecules, the gap in r²SCAN+rVV10 was typically 35 to 45% narrower than by G₀W₀ in our tests."], "caution": "The crystal's structure or ground state is in some doubt; see the notes after the results.", "structure": {"cell": {"a": 8.256, "b": 9.583, "c": 11.783, "alpha": 84.47, "beta": 68.86, "gamma": 65.98}, "sites": [["C", "2i", 0.1065, 0.1932, 0.171], ["C", "2i", 0.1785, 0.5465, 0.5254], ["C", "2i", 0.199, 0.4007, 0.1079], ["C", "2i", 0.2021, 0.0833, 0.6014], ["C", "2i", 0.2159, 0.97, 0.5295], ["C", "2i", 0.239, 0.5182, 0.1357], ["C", "2i", 0.2479, 0.469, 0.9145], ["C", "2i", 0.2665, 0.1978, 0.55], ["C", "2i", 0.2835, 0.6075, 0.0395], ["C", "2i", 0.3044, 0.4246, 0.5847], ["C", "2i", 0.3103, 0.4973, 0.6923], ["C", "2i", 0.2994, 0.9696, 0.4038], ["C", "2i", 0.3562, 0.1911, 0.4241], ["C", "2i", 0.3527, 0.8224, 0.9644], ["C", "2i", 0.3724, 0.077, 0.3513], ["H", "2i", -0.0165, 0.2408, 0.1428], ["H", "2i", 0.0348, 0.6009, 0.591], ["H", "2i", 0.0753, 0.1367, 0.2556], ["H", "2i", 0.1743, 0.4973, 0.4475], ["H", "2i", 0.1664, 0.8823, 0.5712], ["H", "2i", 0.2268, 0.1121, 0.0999], ["H", "2i", 0.2151, 0.3481, 0.7987], ["H", "2i", 0.2365, 0.538, 0.2252], ["H", "2i", 0.2362, 0.6328, 0.4928], ["H", "2i", 0.2138, 0.9049, 0.9653], ["H", "2i", 0.4167, 0.2727, 0.3817], ["H", "2i", 0.4281, 0.8804, 0.9861], ["H", "2i", 0.4505, 0.3745, 0.5201], ["H", "2i", 0.4324, 0.761, 0.8754], ["H", "2i", 0.4415, 0.0723, 0.2536], ["O", "2i", 0.1535, 0.312, 0.1978], ["O", "2i", 0.2377, 0.3061, 0.6292], ["O", "2i", 0.3299, 0.7191, 0.0592], ["O", "2i", 0.3653, 0.6006, 0.6749], ["N", "2i", 0.2055, 0.3723, 0.9977], ["N", "2i", 0.2492, 0.4377, 0.8016], ["N", "2i", 0.2845, 0.5869, 0.929], ["Cl", "2i", 0.1112, 0.0813, 0.7584], ["Cl", "2i", 0.3133, 0.8332, 0.3097]], "relaxed_in": "r²SCAN+rVV10", "starting_structure": "a measured one from the Crystallography Open Database"}, "values": {"mean_charges_e": {"C": 0.52, "H": 0.09, "O": -1.18, "N": -1.31, "Cl": -0.24}, "charges_of_unlike_sites_e": {"C1": 0.43, "C2": -0.03, "C3": 1.18, "C4": 0.09, "C5": 0.06, "C6": 0.05, "C7": 1.68, "C8": 0.57, "C9": 1.17, "C10": 0.45, "C11": 1.55, "C12": 0.05, "C13": 0.0, "C14": 0.45, "C15": 0.04, "H1": 0.08, "H2": 0.05, "H3": 0.05, "H4": 0.02, "H5": 0.1, "H6": 0.04, "H7": 0.48, "H8": 0.09, "H9": 0.05, "H10": 0.04, "H11": 0.11, "H12": 0.04, "H13": 0.1, "H14": 0.08, "H15": 0.07, "O1": -1.17, "O2": -1.17, "O3": -1.16, "O4": -1.22}, "mean_basin_volumes_Å3": {"C": 8.5, "H": 6.4, "O": 14.6, "N": 14.5, "Cl": 30.1}}, "ground_state": {"method": "r²SCAN+rVV10", "program": "our DFT code", "energy_above_hull_meV_per_atom": 303, "magnetic_order": "none"}, "notes_on_the_results": {"notes": ["The basins leave out 3% of the cell, where the density is under 0.001 electrons per bohr³.", "The remaining notes are on the crystal's structure and ground state.", "The crystal's relaxation moved far from the starting structure.", "Its volume ends 9% smaller than in the measured structure from which it began. The calculation leaves out thermal and zero-point expansion."]}, "run_times": {"this_property": ["Our DFT code, r²SCAN+rVV10 single point with Bader charges (78 atoms, 60 k-points): 84 s on 16 vCPUs (Intel Xeon)."]}}